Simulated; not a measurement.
{"formula": "Ga2CrSbO8", "space_group": "Cmmm", "property": "band gap", "method": {"name": "HSE06, without phonons or spin–orbit coupling, but for the values that name the coupling", "program": "dft", "known_error": "In our tests on 44 magnetic insulators of 3d metals, HSE06 missed the measured gap, mostly an edge of absorption, by 0.7 eV on average, and was usually too wide."}, "notes": ["Whether the gap is direct is judged in the zone of the magnetic cell, which is twice as large as the crystal's primitive cell and folds its bands.", "HSE06 can hold up moments and open a false gap in a compound that is really a metal, as many with one d electron or a mixed valence are.", "That is with the moments along c, and is only an estimate, since a magnet's band edges may be other states in the two methods.", "The remaining notes are on the crystal's structure and ground state.", "r²SCAN+U can choose the wrong magnetic order, or give one to a crystal that really has none."], "structure": {"cell": {"a": 6.294, "b": 6.465, "c": 5.997}, "sites": [["Ga", "4k", 0, 0, 0.2461], ["Cr", "2b", 0.5, 0, 0], ["Sb", "2c", 0.5, 0, 0.5], ["O", "4g", 0.2104, 0, 0], ["O", "4h", 0.1927, 0, 0.5], ["O", "8n", 0, 0.3068, 0.2389]], "relaxed_in": "r²SCAN+U (U = 1 eV on Cr)", "starting_structure": "a calculated one from the Alexandria database"}, "values": {"band_gap_eV": 1.39, "gap_type": "indirect", "least_direct_gap_eV": 1.72, "band_gap_with_spin_orbit_eV": 1.39, "sizes_of_the_largest_moments_within_atomic_spheres_μB": {"Cr": 1.08, "O": 0.12}}, "ground_state": {"method": "r²SCAN+U", "program": "dft", "energy_above_hull_meV_per_atom": 70, "band_gap_eV": 0.3, "band_gap_with_spin_orbit_eV": 0.3, "magnetic_order": "antiferromagnetic"}, "notes_on_the_results": {"notes": ["Spin–orbit coupling doesn't change the gap in r²SCAN+U on this structure, and so is taken not to change HSE06's."]}, "run_times": {"this_property": ["HSE06 single point with band energies (24 atoms, 36 k-points, bands at 6 k-points, spin-polarised): 78 s on 16 vCPUs (AMD EPYC)."]}}